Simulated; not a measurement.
{"formula": "Cd5(PO4)3Cl", "space_group": "P6_3/m", "property": "effective masses", "method": {"name": "r²SCAN without spin–orbit coupling or phonons, as the bare bands' conductivity masses, averaged over each edge's carriers at 300 K", "program": "The DFT code and BoltzTraP2 26.3.1", "known_error": "In our tests against HSE06 with spin–orbit coupling, r²SCAN's mean masses were 8% off for the electrons of 12 semiconductors and 13% off for the holes of nine, which were mostly too light."}, "notes": ["A carrier's mass is the harmonic mean over directions.", "The distance to the next band is the least at one k-point, among the states within 0.1 eV of the edge.", "Values are capped at 50 mₑ. A heavier mass is only rough, and the interpolation's noise can make it far too light.", "The remaining notes are on the crystal's structure and ground state.", "The gap in r²SCAN is typically 20 to 30% too narrow, by our tests."], "values": {"electron_mass_mₑ": 0.37, "electron_masses_by_direction_mₑ": {"in the ab plane": 0.36, "along c": 0.37}, "electron_density_of_states_mass_mₑ": 0.36, "effective_density_of_conduction_states_at_300_K_per_cm3": 5.5e+18, "conduction_bottom_at": "Γ", "distance_to_the_next_conduction_band_eV": 2.13, "hole_mass_mₑ": 1.5, "hole_masses_by_direction_mₑ": {"in the ab plane": "over 50", "along c": 0.51}, "hole_density_of_states_mass_mₑ": 6.0, "effective_density_of_valence_states_at_300_K_per_cm3": 3.6e+20, "valence_top_at": "Γ", "distance_to_the_next_valence_band_eV": 0.36}, "structure": {"cell": {"a": 9.753, "c": 6.493}, "sites": [["Cd", "4f", "1/3", "2/3", 0.0049], ["Cd", "6h", 0.2745, 0.024, 0.25], ["P", "6h", 0.4053, 0.3783, 0.25], ["O", "6h", 0.149, 0.6441, 0.25], ["O", "6h", 0.5429, 0.1334, 0.25], ["O", "12i", 0.0765, 0.3459, 0.5597], ["Cl", "2a", 0, 0, 0.25]], "relaxed_in": "r²SCAN", "starting_structure": "a measured one from the Crystallography Open Database"}, "ground_state": {"method": "r²SCAN", "program": "dft", "energy_above_hull_meV_per_atom": 0, "magnetic_order": "none"}, "notes_on_the_results": {"notes": ["Holes, whose edge lies at Γ: 5800 mₑ in the ab plane and 0.51 along c, with a harmonic mean of 1.52. Their density-of-states mass, with all bands and valleys, is 5.95 mₑ. At the edge's own wavevector, the next band lies 0.47 eV lower. Among the states within 0.1 eV of the edge, that vertical distance falls to about 0.36 eV."]}, "run_times": {"this_property": ["r²SCAN single point with band energies, 5 runs (42 atoms, 36 k-points): from 18 s (bands at 20 k-points) to 1.9 min (bands at 320 k-points) on 16 vCPUs, summing to 5.5 min.", "BoltzTraP2, band interpolation and Boltzmann transport (42 atoms, 4 bands, 351 irreducible k-points): 3 s on 4 vCPUs (AMD EPYC).", "Together these used 89 vCPU-minutes."]}}